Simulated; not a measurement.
{"formula": "Ga2SbAs", "space_group": "I-42d", "property": "point defect", "of": {"defect": "interstitial H"}, "method": {"name": "r²SCAN+rVV10 supercell at one k-point, searched from several starting structures in PBEsol, corrected for its size, and set against HSE06's band edges", "program": "VASP 6.6.1, with our DFT code for the band edges and the permittivity, and pydefect 0.10.1 for the correction", "known_error": "Hydrogen's levels were 0.07 eV from measured ones on average in eight semiconductors; formation energies were 0.5 eV off for Schottky and Frenkel pairs, nearly all in halides, and a like calculation of neutral oxygen vacancies was 0.8 eV off."}, "notes": ["Charges from +1 to −3 were calculated, in a supercell of 48 atoms whose images lie 11.0 Å apart. There, at one mean-value k-point, away from Γ, VASP relaxed 17 defect structures with PBEsol, and then, with r²SCAN+rVV10, the best at each charge that the defect held. A relaxation stops, often at its first step in the second functional, once it is predicted to gain under 4 meV more in the first or 8 meV in the second, and that gain is counted. One that runs out of steps may have up to 50 meV left. The size correction (after Kumagai and Oba) uses a static permittivity of 15.0 to 15.2 by axis.", "H₂ is taken as no richer than at 1000 K and 1 bar, and all else is at 0 K.", "Only its likeliest places were calculated, so a lower one may have been missed. Only the nearest neighbours are listed, so longer bonds may be left out.", "The remaining notes are on the crystal's structure and ground state.", "Without spin–orbit coupling, a narrow gap in r²SCAN+rVV10 of a compound of Sb, Te, Hg or Tl can be too wide as well as too narrow.", "With spin–orbit coupling a gap in r²SCAN+rVV10 is usually too narrow, so it needn't be nearer the real one than the gap without."], "caution": "Some of these results are doubtful; see the notes after them.", "values": {"host_band_gap_eV": 1.07, "stable_charges": [1, -1], "transition_levels": [{"charges": "+1/-1", "above_valence_band_eV": 0.5, "below_conduction_band_eV": 0.57}], "formation_energy_with_fermi_level_at_valence_band_top_eV": {"+1": 1.59, "0": 2.48, "-1": 2.58}, "formation_energy_with_fermi_level_in_mid_gap_eV": 2.05, "growth_for_these_energies": {"favours_the_defect": "most", "chemical_potentials_from_elements_at_0_K_eV": {"H": -0.71}, "in_equilibrium_with": ["H₂ gas at 1000 K and 1 bar"]}, "capture_of_a_carrier": {"charge_before": 0, "captures": "hole", "zero_phonon_line_eV": 0.88, "relaxation_energy_eV": 0.33, "mean_phonon_energy_meV": 124, "huang_rhys_factor": null, "classical_barrier_to_nonradiative_capture_eV": 0.23, "emission_peak_if_radiative_eV": 0.55, "emission_width_at_300_K_eV": 0.48}}, "structure": {"cell": {"a": 5.88, "c": 11.717}, "sites": [["Ga", "8d", 0.2749, 0.25, 0.125], ["Sb", "4a", 0, 0, 0], ["As", "4b", 0, 0, 0.5]], "relaxed_in": "r²SCAN+rVV10", "starting_structure": "a calculated one from the Alexandria database"}, "ground_state": {"method": "r²SCAN+rVV10", "program": "our DFT code", "energy_above_hull_meV_per_atom": 17, "magnetic_order": "none"}, "notes_on_the_results": {"notes": ["Aligned by the mean electrostatic potential, HSE06's valence-band top lies 0.14 eV below r²SCAN+rVV10's, and its conduction-band bottom 0.25 eV above r²SCAN+rVV10's, whose gap is 0.68 eV with the supercell's settings. These values leave out spin–orbit coupling, which narrows the ground state's gap by 0.15 eV. Unless it is said below, a deep level stays put while those edges move, so its depth changes by that edge's shift.", "The level (+1/−1) takes more than one electron at once (negative U), and there the charge 0 lies 0.39 eV higher.", "At a charge of +1, it has 1 As at 1.52 Å. At a charge of −1, it has 2 Ga at 1.80 to 1.84 Å.", "At a charge of 0 the defect can capture a hole from the valence-band top, which frees 0.88 eV. The atoms then move, by 3.4 amu^½ Å in mass-weighted distance, and give 0.33 eV to phonons, so the emission peaks at 0.55 eV. Of that relaxation, 0.03 eV is the correction for the cell's size, mostly for the ions' polarisation beyond it. The motion and its forces are only those within the cell. By the forces that set off that motion, the phonons' mean energy is 124 meV, and so the Huang–Rhys factor is 2.7. That makes the band 0.48 eV wide at half its height in the cold, and 0.48 eV at 300 K. The two states' parabolas cross 0.23 eV up, which is the classical barrier to capture without light. Any error in HSE06's gap passes into these energies. This capture is at the level (+1/0), 0.88 eV above the valence-band top and 0.18 eV below the conduction-band bottom. That isn't among the levels above, since the state at a charge of 0 misses being stable by 0.39 eV where it comes nearest. In that state, with one unpaired electron and 67% of the atoms' spin on one As and one Ga, it has 1 Ga at 1.67 Å and 1 As at 1.71 Å. Stiff modes rule the phonons' mean energy, and far softer ones the atoms' motion, so that Huang–Rhys factor can't be trusted. In our tests in GaN, this method's emission peaks were 0.15 to 0.9 eV too low.", "With the Fermi level at the valence-band top, the formation energy is 4.79 eV at a charge of −2 and 7.16 eV at −3. By these runs those charges are never stable, and in a larger cell the defect may not keep them."]}, "run_times": {"this_property": ["Our DFT code, r²SCAN single point, 2 runs (8 atoms): 12 s (200 k-points) and 13 s (75 k-points) on 4 vCPUs.", "Our DFT code, r²SCAN single point with band energies, 3 runs (8 atoms): from 8 s (5×5×5 k-mesh, bands at 4 k-points) to 15 s (147 k-points, bands at 3 k-points) on 4 vCPUs (Intel Xeon), summing to 37 s.", "Our DFT code, HSE06 single point with band energies (8 atoms, 75 k-points, bands at 2 k-points): 61 s on 16 vCPUs (AMD EPYC).", "Our DFT code, r²SCAN DFPT Γ-point phonons, permittivity and Born charges with their ground state (8 atoms, 200 k-points, further k-points of its own for the field's response): 78 s on 16 vCPUs (AMD EPYC).", "pydefect, finite-size charge corrections, 21 runs: 2 to 3 s each on 4 vCPUs, summing to 53 s.", "Its runs, timed or not, include those on the perfect crystal, and any on an element, but not those behind its hull of competing phases."]}}